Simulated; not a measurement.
{"formula": "PaCl3", "space_group": "Cmcm", "property": "relaxed structure and formation energy", "method": {"name": "r²SCAN+rVV10", "program": "dft", "known_error": "On compounds of Pa to Cm in our tests, with or without rVV10, it missed over 50 measured formation enthalpies by 0.07 to 0.08 eV per atom and 147 volumes by 2.2% on average. Its competing phases and elements may have used any of our builds. Put on one zero, their energies agreed within 0.13 meV per atom in nine of ten, but about one magnetic run in fifty ended in another state."}, "notes": ["A learned potential took the relaxation's first steps, and DFT finished it. No distortion of lower symmetry was looked for, except any that an order of spins or orbitals brings, so the crystal may be unstable against one.", "The values with spin–orbit coupling rest on a further run, with no atom moved and the spins started along c. All the others leave it out. With Pa to Cm we haven't tested the coupling's effect on the formation energy against measurement, and it can differ much between functionals and between programs.", "The hull is built from a list of measured and predicted phases of these elements, in the same method. Most of those were relaxed by a learned potential and then loosely by DFT, which in a few left the potential's cell as it was.", "In our tests the cohesive energies of Th to Cm missed by up to 1 eV per atom.", "A label such as Cl1 counts that element's sites, in the structure's order.", "The formation energy is relative to tetragonal Pa and Cl₂ molecules.", "Few compounds of Pa have been made, so a missing competing phase is likelier than usual.", "A partly filled 5f shell has several states in r²SCAN, and a calculation can end in one that is up to 0.1 eV per atom above the lowest, with another gap and another ranking of the magnetic orders.", "The moments on protactinium are the spins alone, without the orbital moment, which opposes the spin and is usually as large or larger. The real moments on protactinium, and their order, may be quite different, or they may vanish.", "Protactinium has no stable isotope, so this crystal is radioactive.", "Its gap is called direct or indirect in the zone of the magnetic cell, which is twice as large as the crystal's primitive cell and folds its bands. r²SCAN puts the filled 5f levels of protactinium too high and the empty ones too low, so the real gap may be much wider than r²SCAN's, as it was by 1.5 to 2 eV in our tests of three dioxides.", "Its two gaps alone don't show whether spin–orbit coupling has inverted the bands.", "r²SCAN+rVV10 can choose the wrong magnetic order, or give one to a crystal that really has none."], "values": {"formation_energy_eV_per_atom": -2.158, "energy_above_hull_meV_per_atom": 34, "cohesive_energy_eV_per_atom": 4.86, "band_gap_eV": 0.55, "gap_is_direct": true, "least_direct_gap_eV": 0.55, "density_g_per_cm3": 4.82, "volume_Å3_per_atom": 29.03, "magnetic_order": "antiferromagnetic", "kind_of_order_is_decided_in_this_method": true, "net_moment_μB_per_formula_unit": 0.0, "formation_energy_with_spin_orbit_eV_per_atom": -2.124, "band_gap_with_spin_orbit_eV": 0.46, "dimensions_of_bonding": 2, "is_polar": false, "nearest_neighbours_Å": {"Pa–Cl": 2.73}, "neighbours": {"Pa": "8 Cl (2 at 2.73, 4 at 2.88 and 2 at 3.02 Å)", "Cl1": "2 Pa at 2.73 Å (86° apart)", "Cl2": "3 Pa (2 at 2.88 and 1 at 3.02 Å)"}, "shortest_distances_of_other_pairs_Å": {"Pa–Pa": 3.71}, "lowest_mixture_of_other_formulas": [{"formula": "PaCl4", "space_group": "I4_1/a", "share_of_atoms": 0.938, "formation_energy_eV_per_atom": -2.297, "structure_is_by_analogy": true}, {"formula": "Pa", "share_of_atoms": 0.062}], "energy_above_that_mixture_meV_per_atom": -5}, "structure": {"cell": {"a": 8.827, "b": 14.171, "c": 3.714}, "sites": [["Pa", "4c", 0, 0.2417, 0.25], ["Cl", "4c", 0, 0.8995, 0.25], ["Cl", "8g", 0.1868, 0.6556, 0.25]], "relaxed_in": "r²SCAN+rVV10", "before_relaxation": {"source": "a calculated one from the Alexandria database", "space_group": "Cmcm", "cell": {"a": 8.74, "b": 16.197, "c": 3.698}, "sites": [["Pa", "4c", 0, 0.2345, 0.25], ["Cl", "4c", 0, 0.8898, 0.25], ["Cl", "8g", 0.1827, 0.6696, 0.25]]}}, "notes_on_the_results": {"notes": ["Through its 8 Cl, Pa shares faces with 2 Pa, and edges with 4 Pa.", "The strongest bonds, judged by their lengths, form layers, and the shortest contact between those is Cl–Cl at 3.40 Å.", "The crystal lies 34 meV per atom above another structure of this formula, one built by analogy with a form of CeCl₃, in space group P6_3/m. That structure has a formation energy of −2.192 eV per atom and 26.1 Å³ per atom, and is listed with 8 atoms in its primitive cell. On its own mesh of k-points, that structure's gap is zero in r²SCAN+rVV10 (a full calculation may find another magnetic order, and a gap that differs by about 1 eV).", "The PaCl₄ in the mixture lies 2 meV per atom below a measured form, which is in space group I4_1/amd (COD 4031206)."]}, "run_times": {"relaxation_and_ground_state": ["The learned potential PET-MAD, first guess at the structure, which DFT may not use (8 atoms): 13 s on 4 vCPUs (Intel Xeon).", "r²SCAN+rVV10 single point, 12 runs: from 6 s (8 atoms, 40 k-points, spin-polarised) to 22 s (16 atoms, 32 k-points, spin-polarised, light settings) on 4 vCPUs (AMD EPYC), summing to 2.0 min.", "r²SCAN+rVV10 single point, 9 runs (spin-polarised): from 7 s (16 atoms, 32 k-points, light settings) to 68 s (32 atoms, 24 k-points, light settings) on 16 vCPUs (AMD EPYC), summing to 2.9 min.", "r²SCAN+rVV10 relaxation, 7 runs (spin-polarised): from 9 s (8 atoms, 168 k-points, 2 steps) to 23 s (16 atoms, 32 k-points, 8 steps) on 16 vCPUs (AMD EPYC), summing to 1.7 min.", "r²SCAN+rVV10 single point with band energies, 3 runs (16 atoms, spin-polarised): from 11 s (36 k-points, bands at 14 k-points) to 29 s (84 k-points, bands at 79 k-points) on 16 vCPUs (AMD EPYC), summing to 55 s.", "r²SCAN+rVV10+SOC single point with band energies, 2 runs (16 atoms, 36 k-points): 31 s (bands at 14 k-points) and 38 s (with a search for the band edges over many further k-points) on 16 vCPUs (AMD EPYC).", "Together these used 1.9 vCPU-hours."]}}